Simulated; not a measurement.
{"title": "The residual resistivity of amorphous Ru80O20", "composition, at.%": {"Ru": 80.0, "O": 20.0}, "series": ["The residual resistivity of amorphous Ru–O"], "method": "The Kubo–Greenwood formula, summed by our own script on the levels and velocities of plane-wave PAW DFT in VASP 6.6.1, in r²SCAN, PBEsol and LDA, all on structures that PBEsol relaxed at 520 eV on 2×2×2 k-points. Each method has one self-consistent run on each cell, on 8 other inequivalent k-points, at 400 eV, with a Gaussian smearing of 0.1 eV and the PBE PAW datasets O and Ru. The runs have no spin, and no moments were tried. A periodic cell conducts perfectly by itself, so each one's conductivity, as a mean over directions, was summed with an added scattering rate η of 0.1 to 0.5 eV (a Lorentzian's half width), and fitted to 1/(ρ + aη) + cη. The result is the cells' mean ρ, and the extrapolation is our own. The atoms are at rest, so it leaves out phonons, as well as grain boundaries, surfaces, spin–orbit coupling and localisation beyond the cell.", "structures found by": "Three glasses of 140 atoms in a cube were quenched on the learned potential PET-MAD-XS, which has no spin, with every mass set to 40 u. Each random packing was held at 4200 K for 4 ps, cooled to 1260 K at a fixed volume, in 20 ps, and then further at zero pressure. The learned potential PET-MAD relaxed its atoms, and PBEsol then relaxed those and its volume. That is a far faster quench than any real one, and a deposited film may be less dense, differently ordered, partly crystalline or of several phases.", "our tests": "We haven't tested the size of the glass's cell, or the speed of its quench.", "lab check": "This method missed its lab check on glasses. r²SCAN (or PBEsol, for one with moments) was off by a factor of 1.5 on average, where our limit for passing is 1.35, against the measured resistivities of 14 amorphous alloys of transition metals with Si, Al or N. It was too low for 12 of them, and sevenfold too low for the richest in Si. It also put two of Ti with Si in the wrong order, among three pairs that differ only in composition. All were of two elements, only one had N, and none had Cu, Ru, Rh, Ir, B, C, O or two transition metals.", "results": {"r²SCAN": {"the residual resistivity, in µΩ·cm": 127, "the same from each cell alone, µΩ·cm": [126, 129, 125], "the same from η of 0.2 to 0.6 eV, µΩ·cm": 124, "states at the Fermi level, per eV and atom": 0.82}, "PBEsol": {"the residual resistivity, in µΩ·cm": 122, "the same from each cell alone, µΩ·cm": [121, 125, 120], "the same from η of 0.2 to 0.6 eV, µΩ·cm": 120, "states at the Fermi level, per eV and atom": 0.87}, "LDA": {"the residual resistivity, in µΩ·cm": 121, "the same from each cell alone, µΩ·cm": [120, 124, 120], "the same from η of 0.2 to 0.6 eV, µΩ·cm": 119, "states at the Fermi level, per eV and atom": 0.87}}, "the methods' range, as % of their mean": 5, "each element's rough share of the states at the Fermi level within the atoms' spheres, in r²SCAN, %": {"Ru": 96, "O": 4}, "the relaxed cells, in PBEsol": {"density, g/cm³": 10.9, "shortest and typical distance from an atom of the first element to the nearest of the second, Å": {"O–O": [2.39, 2.58], "O–Ru": [1.88, 1.98], "Ru–Ru": [2.37, 2.5]}}, "the first cell": {"vectors, Å": [[12.143, 0.0, 0.0], [0.0, 12.143, 0.0], [0.0, 0.0, 12.143]], "atoms, Å": [["O", 8.79, 6.63, 5.6], ["O", 0.87, 2.42, 4.77], ["O", 3.92, 10.27, 10.71], ["O", 5.95, 0.05, 10.85], ["O", 5.91, 8.33, 6.61], ["O", 10.27, 1.66, 0.27], ["O", 8.28, 9.04, 7.24], ["O", 5.99, 7.05, 4.25], ["O", 11.45, 11.9, 2.01], ["O", 8.5, 7.76, 2.9], ["O", 1.1, 0.1, 5.81], ["O", 7.26, 4.52, 5.08], ["O", 3.58, 0.42, 6.13], ["O", 8.23, 11.95, 0.57], ["O", 6.79, 8.76, 9.34], ["O", 6.73, 2.47, 1.69], ["O", 5.42, 11.25, 8.31], ["O", 8.46, 4.93, 2.7], ["O", 0.69, 1.89, 1.86], ["O", 8.81, 4.9, 0.11], ["O", 2.03, 5.07, 7.83], ["O", 1.35, 7.53, 10.19], ["O", 5.58, 5.88, 6.79], ["O", 6.95, 9.8, 11.88], ["O", 1.0, 0.25, 11.92], ["O", 0.03, 6.62, 8.02], ["O", 0.73, 2.85, 7.29], ["O", 7.82, 2.36, 11.66], ["Ru", 5.52, 11.13, 4.08], ["Ru", 10.43, 8.17, 3.55], ["Ru", 0.24, 3.81, 1.65], ["Ru", 2.2, 1.76, 6.59], ["Ru", 8.79, 6.43, 1.44], ["Ru", 9.57, 10.39, 12.1], ["Ru", 6.19, 1.36, 3.25], ["Ru", 10.43, 7.39, 8.83], ["Ru", 6.86, 4.75, 7.68], ["Ru", 2.92, 3.96, 5.09], ["Ru", 4.3, 3.72, 2.96], ["Ru", 11.46, 4.8, 9.09], ["Ru", 1.4, 10.5, 6.92], ["Ru", 5.73, 8.08, 10.88], ["Ru", 5.47, 0.61, 6.65], ["Ru", 1.21, 8.57, 11.96], ["Ru", 2.95, 8.38, 7.13], ["Ru", 4.12, 9.37, 2.74], ["Ru", 9.95, 11.98, 4.56], ["Ru", 3.24, 2.2, 10.83], ["Ru", 5.17, 4.4, 11.67], ["Ru", 4.8, 0.77, 9.19], ["Ru", 3.37, 7.41, 10.11], ["Ru", 5.75, 7.87, 1.29], ["Ru", 4.19, 0.01, 2.21], ["Ru", 0.82, 5.77, 6.38], ["Ru", 9.17, 5.79, 7.33], ["Ru", 9.29, 3.49, 8.38], ["Ru", 7.86, 11.4, 10.66], ["Ru", 9.85, 8.19, 6.18], ["Ru", 9.11, 1.32, 6.75], ["Ru", 10.82, 5.06, 0.23], ["Ru", 3.8, 10.54, 6.08], ["Ru", 7.44, 11.83, 8.12], ["Ru", 5.11, 8.06, 8.36], ["Ru", 3.02, 6.51, 5.24], ["Ru", 4.67, 8.4, 5.08], ["Ru", 8.78, 9.48, 9.17], ["Ru", 0.61, 7.12, 4.23], ["Ru", 6.76, 2.51, 5.52], ["Ru", 3.82, 9.0, 0.16], ["Ru", 6.88, 3.83, 3.27], ["Ru", 12.06, 10.72, 0.43], ["Ru", 2.37, 1.18, 0.92], ["Ru", 8.72, 1.89, 3.73], ["Ru", 7.77, 6.99, 9.09], ["Ru", 10.12, 4.01, 3.14], ["Ru", 11.42, 2.0, 8.41], ["Ru", 9.89, 12.05, 8.74], ["Ru", 2.17, 7.88, 2.18], ["Ru", 9.07, 3.71, 5.62], ["Ru", 3.02, 4.96, 10.59], ["Ru", 1.89, 3.36, 8.89], ["Ru", 5.97, 2.11, 10.87], ["Ru", 10.52, 2.91, 10.65], ["Ru", 8.13, 8.89, 1.25], ["Ru", 11.27, 3.96, 6.72], ["Ru", 4.38, 6.66, 3.07], ["Ru", 10.14, 10.42, 2.41], ["Ru", 4.27, 11.9, 11.92], ["Ru", 2.12, 2.43, 3.15], ["Ru", 11.18, 9.41, 10.49], ["Ru", 11.55, 9.9, 5.1], ["Ru", 7.15, 6.15, 11.6], ["Ru", 9.32, 5.3, 10.32], ["Ru", 2.34, 0.78, 8.82], ["Ru", 5.89, 10.47, 1.36], ["Ru", 3.79, 5.77, 7.66], ["Ru", 10.63, 0.27, 10.97], ["Ru", 6.72, 10.06, 6.28], ["Ru", 4.03, 1.38, 4.46], ["Ru", 7.49, 0.1, 5.1], ["Ru", 0.34, 4.34, 4.31], ["Ru", 9.19, 10.79, 6.63], ["Ru", 10.99, 2.15, 4.89], ["Ru", 11.41, 6.07, 2.46], ["Ru", 6.69, 8.79, 3.52], ["Ru", 6.79, 2.23, 8.09], ["Ru", 0.71, 4.1, 11.15], ["Ru", 0.38, 8.16, 6.68], ["Ru", 2.59, 11.39, 3.89], ["Ru", 4.56, 3.06, 6.71], ["Ru", 8.68, 9.79, 4.4], ["Ru", 0.27, 11.57, 9.19], ["Ru", 3.79, 6.44, 0.49], ["Ru", 2.19, 9.03, 4.77], ["Ru", 3.52, 10.47, 8.65], ["Ru", 8.55, 1.67, 1.25], ["Ru", 4.56, 3.47, 9.08], ["Ru", 11.01, 8.29, 0.96], ["Ru", 7.17, 4.07, 9.99], ["Ru", 0.3, 11.99, 3.75], ["Ru", 11.69, 6.89, 10.94], ["Ru", 1.33, 9.21, 9.11], ["Ru", 10.6, 5.91, 5.11], ["Ru", 5.98, 5.38, 1.58], ["Ru", 4.75, 2.16, 0.94], ["Ru", 10.82, 1.73, 2.31], ["Ru", 2.06, 10.98, 10.96], ["Ru", 5.41, 5.89, 9.58], ["Ru", 7.79, 11.56, 2.59], ["Ru", 2.3, 10.61, 1.42], ["Ru", 5.23, 5.04, 5.03], ["Ru", 11.39, 0.05, 6.66], ["Ru", 2.82, 3.91, 0.84], ["Ru", 11.1, 9.76, 8.02], ["Ru", 2.22, 5.34, 2.87], ["Ru", 0.42, 9.47, 2.86], ["Ru", 1.13, 6.0, 0.64], ["Ru", 9.26, 7.81, 11.18], ["Ru", 0.67, 1.66, 10.55], ["Ru", 8.39, 1.63, 9.92]]}, "run_times": ["melting and quenching, on the learned potential PET-MAD-XS, 3 runs (140 atoms): 2,289 to 2,383 s each on 4 vCPUs (AMD EPYC).", "relaxations with the learned potential PET-MAD, and not DFT, 3 runs (140 atoms): 25 to 31 s each on 4 vCPUs (AMD EPYC).", "PBEsol relaxation, in VASP, 9 runs (140 atoms): 504 to 4,284 s each on 32 vCPUs (AMD EPYC, Intel Xeon).", "r²SCAN single point with optical matrix elements, in VASP, 3 runs (140 atoms): 1,465 to 1,673 s each on 32 vCPUs (AMD EPYC, Intel Xeon).", "PBEsol single point with optical matrix elements, in VASP, 3 runs (140 atoms): 947 to 2,739 s each on 32 vCPUs (AMD EPYC).", "LDA single point with optical matrix elements, in VASP, 3 runs (140 atoms): 1,137 to 1,640 s each on 32 vCPUs (Intel Xeon)."]}